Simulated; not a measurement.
{"step": "MoO2Cl2* + H* → MoO2Cl* + HCl*", "covered_by": "H*, 6 in the cell, or 5.3 a nm²", "face": "Mo(110)", "about": "Part of a network of reactions for the thermal atomic layer deposition of Mo on itself. The slab was cut from the crystal at rev-vdW-DF2's lattice (a = 3.149 Å), and is 6.7 Å thick, with its lowest 50% of atoms held. In rev-vdW-DF2's tests of this slab with Cl, CO and an adatom, a finer k-mesh than the energies' moved an energy of adsorption by up to 0.03 eV (1.5%), a wider cell (where the site was the same) by 0.02 eV (0.8%), and more held layers by 0.02 eV (0.9%), where the percentages are of those energies' mean size. ", "method": "Plane-wave PAW DFT in our DFT code. rev-vdW-DF2 made the structures and vibrations, from starts that learned potentials proposed, and r²SCAN+rVV10, optB88-vdW and RPBE are single points on those structures. optB88-vdW is close kin to rev-vdW-DF2, so their agreement shows little. RPBE has no dispersion, so it binds large fragments too weakly, to the slab and to each other. A star marks what is adsorbed. Energies are electronic, with no zero-point energy unless they say so. PET-MAD ran with D3 dispersion. The slab is Mo64, with its lowest 32 atoms held, in a cell of 1.12 nm² by 27.5 Å, with a dipole correction. Its k-mesh is 2×2 shifted for structures and 3×3 for energies, which are extrapolated from a Gaussian smearing of 0.2 eV. Each energy had a search for lower electronic states. rev-vdW-DF2's also tested for a magnet, and the other methods have spin only where it found one. In a bond or a structure the slab's atoms are marked (s) and the layer's (l), and z is from the slab's highest atom under the layer alone. Atoms count as bonded within 1.22 times the sum of their covalent radii plus 0.1 Å, and hollows of different stacking aren't told apart. Wavenumbers are with the slab held still, so by the reduced mass the stretch of a bond to one of its atoms is too low, by up to about half where that atom is much the lighter. The layer is held still too, so the stretch of a heavy atom's bond to one of its light atoms can be several times too low. The layer's copies are spectators, and whatever the equation names is added to them. Every structure has that same count, which stay whole on the slab but are arranged anew, and its energy is taken against the layer alone, as its own search arranged it, which needn't be the lowest way. What is added can squeeze the spectators into the rest of a small cell, which can cost more than on a wide face at this coverage. Only a metal atom that is added, bare or in a complex, may bond to spectators, and not if one of its ligands is their like. Any other bond to one counts as another species, and so as another step. Whether such a layer would form, or last at a process's temperature, isn't tested here. Each reactant and product is at its lowest found, in a cell of its own with the whole layer. But MoO2Cl2* was sought by landing the free molecule, so a lower form may lie behind a barrier. A path may pass through such a form, and the values still count from the given one.", "the_layer_alone_in_rev-vdW-DF2": {"copies_by_their_bonds": {"H to 3 Mo": 6}}, "search": "The learned potential PET-MAD began 36 scans and 80 guesses with the bonds half made, and refined the lowest. DFT tried 4 of its lowest paths, and a lower one may exist. Moves between sites, of the spectators too, are taken to be faster than the step.", "known_errors": ["Against 15 barriers of small molecules on Ru, Rh, Ir and NiAl, derived from measurements (three are those of functionals that match molecular beams, one of them RPBE), the mean absolute error was 0.41 eV (46% of the mean size) in rev-vdW-DF2, 0.50 (55%) in r²SCAN+rVV10, 0.35 (39%) in optB88-vdW and 0.16 (18%) in RPBE. On average rev-vdW-DF2 put the 7 from the gas 0.56 eV (77%) too low, the 5 splittings on the surface 0.29 eV (31%) too low and the 3 recombinations 0.28 eV (22%) too high. In rev-vdW-DF2, 29 differences between them of over 0.2 eV (0.87 on average) were 58% off, and 86% had the right sign. So rev-vdW-DF2 missed our pass mark (0.2 eV and 25%, with differences under 50% off and 85% right in sign). RPBE met it. Trends between faces are barely tested. No measured case had a halogen, a precursor or a large ligand, or was on Mo or a silicide.", "In all 26 whole reactions that were checked against tabulated enthalpies (of metal halides, carbonyls and RuO₄), all four methods put the way from the gaseous precursor to the film too far uphill, by a mean 1.6 to 1.9 eV a molecule (47% to 57% of the mean size). Their spread doesn't show this error, and how it's shared among the steps is unknown.", "That check is of clean faces. Among spectators only two values were checked, water's binding among O on Ru and CO's barrier to burning among O on Rh (with 0.44 of a layer, against the measured 0.5), and the mean absolute error was 0.18 eV (20% of the mean size) in rev-vdW-DF2, 0.33 (37%) in r²SCAN+rVV10, 0.18 (21%) in optB88-vdW and 0.27 (30%) in RPBE. These are too few for a pass.", "A lower arrangement may exist. A fragment that is no step's reactant has seldom had such a start.", "Of 161 random states and tops on covered faces, a search twice as long from another seed found one lower by over 0.1 eV for 29 (18%), by 1.12 eV at most, and only a higher one for 25. It found one for 1 of the 2 that had none.", "In 14 random cases with no spin in the narrower cells, VASP's r²SCAN+rVV10 gave the saddles' heights over their two ends within 0.008 eV of this program's on average (1.0% of their mean size), and 0.04 eV at worst."], "outcome": "On the lowest proposed path DFT couldn't converge this step's saddle, so the barrier is only an estimate, which may be too high or too low. The top is no stationary point: DFT relaxed it with its reacting coordinates held where PET-MAD's path was highest, and with springs on any other bond within the adsorbate that was about to part. ", "in_rev-vdW-DF2": {"apart": {"MoO2Cl2*": "Mo to 4 Mo; Cl to 2 Mo; Cl to 1 Mo; O to 3 Mo; O to 2 Mo", "H*": "H to 3 Mo"}, "at_the_top": {"bonds_to_the_slab_Å": {"Mo1–Mo(s)": [2.29, 2.68, 3.14, 3.26], "Cl2–Mo(s)": [2.8, 2.88], "Cl3–Mo(s)": [2.68], "O4–Mo(s)": [2.11, 2.18, 2.18], "O5–Mo(s)": [2.09, 2.11]}, "own_bonds_Å": {"Mo1–Cl3": 2.44, "Mo1–O4": 2.16, "Mo1–O5": 1.96, "Cl2–H6": 1.33}, "bader_charge_e": -1.93, "bader_charges_e": {"Mo1": 1.02, "Cl2": -0.38, "Cl3": -0.6, "O4": -1.13, "O5": -1.03, "H6": 0.18}, "work_function_eV": {"the_layer_alone": 4.86, "with_it": 4.64}, "wavenumbers_cm-1": "510i 344i 46i 80 83 92 122 125 162 222 267 280 285 377 404 421 518 2014", "to_the_nearest_spectators_Å": ["Cl3–H(l) 2.77", "O4–H(l) 2.88", "Cl2–H(l) 3.04"], "structure_Å": "Mo1 0.00 0.00 1.90; Cl2 -2.99 -3.07 2.50; Cl3 2.10 -0.91 2.73; O4 -1.97 0.74 1.40; O5 0.70 1.82 1.65; H6 -3.65 -2.13 1.83; Mo(s) 0.27 -0.99 -0.15; Mo(s) -0.65 1.83 0.05; Mo(s) 2.03 1.72 0.02; Mo(s) -2.40 -0.81 0.03; Mo(s) -4.26 -3.36 0.02; Mo(s) -1.58 -3.42 0.01; Mo(s) 2.93 -0.94 0.18; Mo(s) -3.36 1.75 0.06; H(l) 3.43 0.84 1.05; H(l) -4.84 0.77 1.13; H(l) -4.74 -5.06 1.00"}}, "notes": ["The clean face's top is no saddle."], "doubts": ["Some of these results are doubtful; see the notes after them."], "notes_on_the_results": {"doubts": ["On PET-MAD 13 of 56 starts of MoO2Cl2* broke up, so it may split where it reaches the slab, as most of those starts put it in a ready hole in the layer. Its state is only the lowest that stayed whole.", "On PET-MAD 51 of 64 starts of MoO2Cl2* on the clean face broke up, so it may split as it lands. Its state is only the lowest that stayed whole."]}, "run_times": ["a search for a fragment's layers with the learned potential PET-MAD (90 atoms): 822 s on 16 vCPUs (AMD EPYC).", "anneals by molecular dynamics, and relaxations with a learned potential, and not DFT (70 atoms): 67 s on one shared H100.", "relaxations with a learned potential, and not DFT (70 atoms): 1 s on one shared H100.", "rev-vdW-DF2 relaxation of a slab in our DFT code, 5 runs (70 atoms): 33 to 44 s each on 16 vCPUs (AMD EPYC).", "rev-vdW-DF2 single point on a slab in our DFT code, with a search for lower electronic states, 4 runs (70 to 76 atoms): 23 to 366 s each on 16 vCPUs (AMD EPYC).", "a search for a fragment's poses with the learned potential PET-MAD (69 atoms): 303 s on 16 vCPUs (AMD EPYC).", "a search for a step's saddles with the learned potential PET-MAD, 2 runs (70 to 76 atoms): 1,045 to 1,907 s each on 16 vCPUs (AMD EPYC).", "a search for a fragment's poses among spectators with the learned potential PET-MAD (75 atoms): 317 s on 16 vCPUs (AMD EPYC).", "rev-vdW-DF2 search for a saddle and its ends in our DFT code, with the learned potential PET-MAD choosing the steps (76 atoms): 1,168 s on 16 vCPUs (AMD EPYC).", "r²SCAN+rVV10 single point on a slab in our DFT code, with a search for lower electronic states, 2 runs (70 to 76 atoms): 125 to 309 s each on 16 vCPUs (AMD EPYC).", "optB88-vdW single point on a slab in our DFT code, with a search for lower electronic states, 2 runs (70 to 76 atoms): 37 to 48 s each on 16 vCPUs (AMD EPYC).", "RPBE single point on a slab in our DFT code, with a search for lower electronic states, 2 runs (70 to 76 atoms): 39 to 41 s each on 16 vCPUs (AMD EPYC).", "rev-vdW-DF2 force constants of an adsorbate by finite differences in our DFT code (76 atoms): 593 s on 16 vCPUs (AMD EPYC)."]}